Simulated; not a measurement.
{"formula": "Ba2AgAu2", "space_group": "P4/mbm", "property": "plasma frequency and Fermi velocity", "method": {"name": "r²SCAN", "program": "The DFT code and BoltzTraP2 26.3.1", "known_error": "In our tests on 28 metals, its plasma frequencies missed the measured ones by 13% in the median and were mostly too high, most of all in the magnets Fe and FeSn, at 1.7 and 2.6 times the measured."}, "notes": ["BoltzTraP2 interpolated the bands from 80 irreducible k-points. The sums over the Fermi surface are at 300 K, without spin–orbit coupling. The plasma frequency is Drude's, unscreened. All electrons are taken to have one mean free path λ, which isn't calculated. Correlations that make electrons heavier are left out."], "values": {"plasma_frequency_eV": 2.88, "rms_fermi_velocity_1e5_m_per_s": 4.26, "resistivity_times_mean_free_path_1e-16_ohm_m2": 28.0, "lowest_plasma_frequency_eV": 2.87, "highest_plasma_frequency_eV": 2.88, "resistivity_times_mean_free_path_along_best_axis_1e-16_ohm_m2": 25.0, "resistivity_times_mean_free_path_along_worst_axis_1e-16_ohm_m2": 29.9}, "structure": {"cell": {"a": 8.4, "c": 4.406}, "sites": [["Ba", "4g", 0.1774, 0.6774, 0], ["Ag", "2b", 0, 0, 0.5], ["Au", "4h", 0.3774, 0.8774, 0.5]], "relaxed_in": "r²SCAN", "starting_structure": "a calculated one from the Alexandria database"}, "ground_state": {"method": "r²SCAN", "program": "dft", "energy_above_hull_meV_per_atom": 57, "magnetic_order": "none"}, "notes_on_the_results": {"notes": ["The plasma frequency is 2.88 eV in the ab plane and 2.87 along c, with a root mean square of 2.88. On their own k-mesh, these sums have 0.54 states per eV and atom at the Fermi level.", "The resistivity times λ is 29.9 × 10⁻¹⁶ Ω m² in the ab plane and 25.0 along c, with a harmonic mean of 28.0.", "The remaining notes are on the crystal's structure and ground state.", "Another structure of this formula, one from Alexandria in space group C2/m, lies 43 meV per atom below the crystal."]}, "run_times": {"this_property": ["r²SCAN single point with band energies (10 atoms, 160 k-points, bands at 36 k-points): 46 s on 4 vCPUs (Intel Xeon).", "r²SCAN single point with band energies, 2 runs (10 atoms, 160 k-points): 14 s (bands at 80 k-points) and 25 s (bands at 320 k-points) on 16 vCPUs (Intel Xeon).", "BoltzTraP2, band interpolation and Boltzmann transport, 2 runs (10 atoms): 3 s (8 bands, 36 irreducible k-points) and 4 s (10 bands, 80 irreducible k-points) on 4 vCPUs (AMD EPYC).", "Together these used 14 vCPU-minutes."]}}